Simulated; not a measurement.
{"material": "amorphous B₅₀Si₅₀ oxynitride with 8% N", "nominal_atomic_percent": {"B": 18.64, "N": 5.02, "O": 57.71, "Si": 18.64}, "how_its_cells_were_made": "The learned potential PET-MAD-S 1.6 cooled 6 melts of about 102 atoms (starting temperature 4200 to 4500 K) at 120 K/ps, with its pressure corrected to DFT's, to 45% of their starting temperature, and then to 300 K in a few ps. VASP, in r²SCAN+rVV10 without spin, then relaxed each glass's atoms and volume at 0 K. Springs kept the hot anions from pairing. So fast a quench leaves more disorder than a real glass has, and the composition may really crystallise or unmix.", "caution": "Some of these results are doubtful; see the notes after them.", "cell": "Number 4 of 6. One cell's values scatter about the glass's.", "atoms_in_the_cell": {"B": 19, "N": 5, "O": 59, "Si": 19}, "structure": {"method": "A learned potential's quench, last relaxed in r²SCAN+rVV10 by our DFT code.", "cubic_cell_side_angstrom": 11.189, "positions_angstrom": {"B": [[8.87, 10.96, 2.76], [3.15, 4.79, 1.79], [9.93, 5.59, 0.73], [1.53, 0.74, 5.59], [11.12, 2.16, 9.85], [10.57, 0.32, 7.02], [7.42, 7.74, 4.71], [2.87, 7.24, 4.46], [4.72, 3.17, 10.68], [5.84, 1.18, 0.44], [3.53, 2.99, 8.4], [4.4, 3.71, 3.9], [10.7, 2.34, 1.05], [3.42, 0.81, 7.12], [0.96, 8.97, 10.83], [6.65, 1.38, 5.8], [4.31, 8.53, 2.82], [3.89, 5.31, 5.57], [0.8, 7.62, 3.43]], "N": [[0.11, 9.9, 10.62], [0.4, 2.6, 11.12], [3.5, 6.05, 1.11], [7.54, 2.32, 5.27], [0.61, 0.31, 6.52]], "O": [[1.59, 8.89, 7.92], [0.29, 5.12, 7.54], [9.41, 1.07, 6.87], [10.37, 10.33, 8.09], [7.35, 9.09, 0.93], [10.19, 2.34, 4.62], [9.0, 5.85, 8.18], [4.08, 3.52, 9.54], [8.89, 5.77, 1.6], [2.24, 3.96, 1.25], [6.24, 7.81, 5.36], [3.45, 10.74, 7.66], [3.89, 8.38, 6.53], [7.43, 4.53, 3.46], [11.08, 4.95, 1.12], [8.61, 10.31, 10.07], [5.77, 0.07, 1.25], [5.25, 4.21, 0.22], [6.27, 6.08, 1.58], [10.87, 8.54, 6.21], [8.94, 0.24, 1.45], [5.94, 7.55, 7.98], [3.47, 8.67, 1.74], [5.3, 6.82, 10.44], [0.29, 2.78, 8.69], [4.01, 7.64, 3.82], [2.83, 1.09, 5.92], [5.4, 2.82, 3.62], [3.82, 4.42, 2.9], [1.38, 4.82, 9.97], [1.22, 0.88, 4.22], [8.17, 7.73, 9.95], [2.55, 3.76, 7.8], [3.79, 8.57, 9.12], [10.65, 7.69, 3.7], [2.84, 6.03, 5.08], [9.36, 3.74, 6.68], [10.55, 7.84, 8.76], [10.24, 1.11, 9.78], [9.94, 6.03, 10.63], [5.86, 0.56, 6.22], [1.81, 8.01, 11.05], [7.08, 1.67, 0.07], [7.63, 2.06, 2.62], [6.14, 9.32, 9.88], [8.52, 8.31, 5.27], [4.76, 1.87, 11.17], [7.68, 10.4, 3.13], [1.71, 7.95, 4.39], [9.92, 11.13, 3.6], [5.48, 9.19, 2.86], [9.92, 6.11, 5.68], [7.6, 7.1, 3.52], [11.14, 1.87, 2.22], [4.12, 4.01, 5.2], [9.39, 2.71, 0.8], [4.8, 5.89, 6.39], [1.24, 7.19, 2.2], [3.93, 1.79, 7.95]], "Si": [[8.24, 1.68, 1.19], [7.56, 5.85, 2.51], [2.53, 7.44, 1.24], [1.15, 4.15, 8.49], [7.61, 9.14, 10.52], [5.29, 8.04, 9.38], [9.18, 2.35, 5.89], [9.94, 5.2, 7.01], [6.55, 10.02, 2.0], [3.16, 9.19, 7.76], [10.94, 1.23, 3.69], [10.0, 7.66, 5.19], [1.01, 4.16, 0.22], [5.23, 7.44, 6.54], [7.0, 3.0, 3.75], [9.4, 6.87, 9.37], [10.14, 10.71, 9.76], [5.1, 5.81, 0.49], [0.01, 8.89, 7.71]]}}, "density": {"method": "The volume that VASP's r²SCAN+rVV10 gave after the learned potential's quench.", "known_error": "It was 4% from the measured density (root mean square) in 45 oxide glasses and dense films.", "g_per_cm3": 2.08}, "thermal_conductivity": {"method": "Calculated by the harmonic theory of Allen and Feldman, in r²SCAN+rVV10 without spin, by our plane-wave PAW DFT code. That relaxed the cell's atoms again at its volume, to 0.003 eV/Å, and found its force constants by perturbation theory, at 500 eV and Γ. They were interpolated to 4×4×4 wavevectors, with the long-ranged forces of the Born charges. A mode's diffusivity sums its couplings to the others by the heat flux, and we gave that sum's delta function a Gaussian's standard deviation of 1.7 meV, which is four spacings of the lower half of the modes. The modes have Bose–Einstein statistics, and the structure is frozen at every temperature. Anharmonicity, the long free paths of sound waves, any electrons' heat and a film's interfaces are left out.", "known_error": "It usually reads low, and it failed its check on films. For about 55 bulk oxide glasses at room temperature, it gave a median 0.8 of the measured value, and 0.65 to 1.1 for eight in ten. About a quarter of those were measured as diffusivities, which we multiplied by our own heat capacities. For 19 oxide and nitride films the median was 0.8 too, but that range was 0.5 to 1.6, and it predicted the changes between one laboratory's films no better than assuming none. In–Zn and In–Ga–Zn oxides read 0.45 to 0.75, and no oxide of Hf or Zr could be checked. Other temperatures are nearly unchecked, and the cold values can be much lower still, as Si₃N₄'s was at 100 K.", "at_300_k_w_per_m_k": 0.755, "along_x_y_and_z_at_300_k_w_per_m_k": [0.818, 0.658, 0.789], "by_temperature_w_per_m_k": {"100 K": 0.382, "150 K": 0.52, "200 K": 0.62, "250 K": 0.696, "300 K": 0.755, "400 K": 0.84, "500 K": 0.897, "600 K": 0.936}}, "dielectric_response": {"method": "Perturbation theory in r²SCAN+rVV10 by our DFT code, on a shifted 2×2×2 mesh, with the ions' part from the harmonic modes at Γ. One soft mode can dominate that part in a cell.", "known_error": "These weren't themselves checked against measurements. In 356 oxide cells both constants were a median 2% above those of a method in VASP, whose static constant erred by about 25% against measured oxides. That one was 1.6 to 1.8 times too high for five of nine films with much La or Zr, and only 0.4 to 0.6 of the four highest measured constants, those of Nb₂O₅, SrTa₂O₆, LaLuO₃ and a bismuth borate.", "electronic_dielectric_constant": 2.23, "static_dielectric_constant": 3.92, "mean_born_charges_e": {"B": 2.17, "N": -1.82, "O": -1.6, "Si": 3.29}}, "notes_on_the_results": {"caution": ["In this cell, as last relaxed in r²SCAN+rVV10 by our DFT code, boron has only two neighbours within 2 Å at 2 of 19 sites. The learned potential's fast quench often leaves such atoms, which a real glass needn't have. In r²SCAN+rVV10, cells with them typically have a harmonic mode at 1,800 to 2,100 cm⁻¹, which cells without them lack."]}, "run_times": ["r²SCAN+rVV10 relaxation, perturbation theory with a field and Allen–Feldman sums in our DFT code (102 atoms): 465 s on 16 vCPUs (AMD EPYC)."]}